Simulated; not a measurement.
{"formula": "YCuSc4S8", "space_group": "R3m", "property": "electric field gradients and quadrupole couplings", "method": {"name": "r²SCAN", "program": "dft", "known_error": "In our tests on 74 crystals, 83 quadrupole couplings of various elements lay typically 10% from the measured ones, and within 25% four times in five, though small ones can be far off."}, "notes": ["The gradients are for atoms at rest. Vzz is the tensor's principal value of largest size. A coupling is the size of eQVzz/h, for the isotope's tabulated quadrupole moment Q (Stone, IAEA, INDC(NDS)-0833, 2021). A site's number counts its element's sites in the structure's order.", "The remaining notes are on the crystal's structure and ground state.", "r²SCAN puts Cu's and Ag's filled d levels too high, so such a compound's gap is typically 0.6 to 1.1 eV too narrow, and can close."], "caution": "Some of these results are doubtful; see the notes after them.", "structure": {"cell": {"a": 7.514, "c": 18.764}, "sites": [["Y", "3a", 0, 0, 0], ["Cu", "3a", 0, 0, 0.3724], ["Sc", "3a", 0, 0, 0.6245], ["Sc", "9b", 0.1744, 0.8256, 0.8285], ["S", "3a", 0, 0, 0.243], ["S", "3a", 0, 0, 0.7562], ["S", "9b", 0.1652, 0.8348, 0.0855], ["S", "9b", 0.1726, 0.8274, 0.5735]], "relaxed_in": "r²SCAN", "starting_structure": "a calculated one from the Alexandria database"}, "values": {"sites": {"Y": {"Vzz_1e21_V_per_m2": -1.28, "asymmetry": 0.0}, "Cu": {"Vzz_1e21_V_per_m2": 0.21, "asymmetry": 0.0, "Vzz_axis": "along c (towards a neighbouring S)", "isotope": "63Cu", "quadrupole_coupling_size_MHz": 1.1, "highest_NQR_line_MHz": 0.551}, "Sc1": {"Vzz_1e21_V_per_m2": -1.3, "asymmetry": 0.0, "isotope": "45Sc", "quadrupole_coupling_size_MHz": 6.92, "highest_NQR_line_MHz": 1.48}, "Sc2": {"Vzz_1e21_V_per_m2": -0.55, "asymmetry": 0.71, "isotope": "45Sc", "quadrupole_coupling_size_MHz": 2.94, "highest_NQR_line_MHz": 0.598}, "S1": {"Vzz_1e21_V_per_m2": 3.69, "asymmetry": 0.0, "isotope": "33S", "quadrupole_coupling_size_MHz": 6.2, "highest_NQR_line_MHz": 3.1}, "S2": {"Vzz_1e21_V_per_m2": 1.16, "asymmetry": 0.0, "isotope": "33S", "quadrupole_coupling_size_MHz": 1.94, "highest_NQR_line_MHz": 0.972}, "S3": {"Vzz_1e21_V_per_m2": 3.76, "asymmetry": 0.5, "isotope": "33S", "quadrupole_coupling_size_MHz": 6.32, "highest_NQR_line_MHz": 3.29}, "S4": {"Vzz_1e21_V_per_m2": -1.7, "asymmetry": 0.92, "isotope": "33S", "quadrupole_coupling_size_MHz": 2.86, "highest_NQR_line_MHz": 1.62}}}, "ground_state": {"method": "r²SCAN", "program": "dft", "energy_above_hull_meV_per_atom": 65, "magnetic_order": "none"}, "notes_on_the_results": {"notes": ["By Löwdin's projections, Cu's d orbitals hold 9.80 electrons, and dxy + dx²−y² − (dxz + dyz)/2 − dz² is 0.00, with z along the axis of Vzz. These counts move charge from anions to cations, so they compare only between sites with like neighbours, and to about 0.03 electron. A positive imbalance makes Vzz more positive, but uneven p orbitals, which aren't counted, often outweigh it.", "Where the asymmetry is near 1, Vzz's sign and axis say little."]}, "run_times": {"this_property": ["r²SCAN single point with electric field gradients (14 atoms, 5×5×5 k-mesh): 17 s on 4 vCPUs (AMD EPYC).", "r²SCAN single point (14 atoms, 5×5×5 k-mesh): 23 s on 4 vCPUs (AMD EPYC).", "Together these used 2.7 vCPU-minutes."]}}